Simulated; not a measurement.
{"formula": "MgF2", "space_group": "P4_2/mnm", "property": "the elastic constants, and the bulk, shear and Young's moduli", "method": {"name": "small strains, starting from the crystal as relaxed in PBE", "program": "our DFT code", "run_in": "PBE", "as_run": ["Our DFT code strained the relaxed crystal, in PBE."], "in_general": "The cell is strained slightly along each independent direction, its atoms are relaxed, and the elastic constants are read from the stresses, in the ground state's own method and magnetic order. The moduli are Hill's means for a dense polycrystal at 0 K. They say how a perfect crystal gives at first, and nothing of when it yields or breaks. Our DFT code, VASP or ABINIT gives the forces and stresses, and our own scripts fit the constants to them. Outside our DFT code they also relax the atoms, and they correct VASP's stress for its cutoff."}, "notes": ["Our DFT code strained the relaxed crystal, in PBE."], "values": {"bulk_modulus_in_GPa": 91, "shear_modulus_in_GPa": 49, "Young's_modulus_in_GPa": 125}, "structure": {"cell": {"a": 4.699, "c": 3.093}, "sites": [["Mg", "2a", 0, 0, 0], ["F", "4f", 0.3036, 0.3036, 0]], "relaxed_in": "PBE", "starting_structure": "a measured one from the Crystallography Open Database"}, "notes_on_the_results": {"notes": ["Elastic constants in GPa (atoms relaxed under strains of about 1%, x along a and y in the plane of a and b): C₁₁ = 126, C₁₂ = 78.5, C₁₃ = 57.5, C₃₃ = 187, C₄₄ = 50.1, C₆₆ = 85.8.", "A polycrystal, by Hill's mean: bulk modulus 91.3 GPa, shear modulus 49.4 GPa, Young's modulus 125 GPa, Poisson's ratio 0.27."]}, "run_times": {"this_calculation": ["Our DFT code, PBE relaxation in a fixed cell for the elastic constants, 4 runs (6 atoms, 250 k-points, 3 steps): 18 to 22 s each on 4 vCPUs (Intel Xeon), summing to 79 s."]}}